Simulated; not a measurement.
{"formula": "K3Ca2USe6", "space_group": "C2/m", "property": "magnetic ordering temperature, exchange couplings and magnons", "method": {"name": "r²SCAN+rVV10 fit to collinear orders' energies, with a classical Monte Carlo", "program": "The DFT code and UppASD 6.0.2", "known_error": "Our tests had too few crystals with such spins to give its error."}, "notes": ["These values belong to the calculated collinear order, which may well not be the real one, and another order would have others.", "The couplings are from the energies of collinear orders, with the relaxed crystal held. 10 runs were made, in cells of up to 24 atoms. The k-meshes have 16 to 20 points.", "The Curie–Weiss temperature is much rougher than an ordering temperature, and can have the wrong sign where couplings compete.", "With the same couplings, quantum spins S would have mean-field and Curie–Weiss temperatures (S + 1)/S times as large as these classical ones.", "The remaining notes are on the crystal's structure and ground state.", "A partly filled 5f shell has several states in r²SCAN, and a calculation can end in one that is up to 0.1 eV per atom above the lowest, with another gap and another ranking of the magnetic orders.", "The ground state's moments on uranium are the spins alone, without the orbital moments that spin–orbit coupling brings. The real moments on uranium, and their order, may be quite different, or they may vanish.", "r²SCAN puts the filled 5f levels of uranium too high and the empty ones too low, so the real gap may be much wider than r²SCAN's.", "With spin–orbit coupling a gap in r²SCAN+rVV10 is usually too narrow, so it needn't be nearer the real one than the gap without.", "r²SCAN+rVV10 can choose the wrong magnetic order, or give one to a crystal that really has none."], "caution": "Some of these results are doubtful; see the notes after them.", "values": {"neel_temperature_K": null}, "structure": {"cell": {"a": 7.324, "b": 12.678, "c": 7.903, "beta": 107.99}, "sites": [["K", "2a", 0, 0, 0], ["K", "4g", 0, 0.3279, 0], ["Ca", "4h", 0, 0.1661, 0.5], ["U", "2d", 0, 0.5, 0.5], ["Se", "4i", 0.2569, 0, 0.7086], ["Se", "8j", 0.2262, 0.3429, 0.7074]], "relaxed_in": "r²SCAN+rVV10", "starting_structure": "a calculated one from the Alexandria database"}, "ground_state": {"method": "r²SCAN+rVV10", "program": "dft", "energy_above_hull_meV_per_atom": 0, "magnetic_order": "antiferromagnetic"}, "notes_on_the_results": {"notes": ["The fit is too poor for any of the figures below to be given as a value. Such a misfit comes from couplings of more than two spins, from orbitals that are filled differently in different orders, or from longer couplings than could be fitted.", "They are fitted to E = −Σ J e·e over pairs of unit vectors, so a positive J favours parallel spins. There are 4 couplings, out to 9.0 Å, which take in those of longer bonds. Of the couplings, 1 is too small to tell from none, and taken as none. The fit misses the energies by 0.17 meV per spin, where those energies span 1.8 meV per spin. The spins are U 1.0 μB, as their shares of the net moment when all are parallel. Spin–orbit coupling is left out, and the functional describes the f moments of U badly, so what follows may be far from the truth.", "The chief couplings in meV, each with the first atom's number of such neighbours and how their spins lie: U–U −0.35 (2 at 7.32 Å, opposed), −0.31 (4 at 7.32 Å, half opposed), −0.20 (2 at 8.96 Å, opposed).", "All of one atom's couplings add up to: U +1.10 meV. In such a sum each counts as positive where it favours this order. In the model, parallel spins lie 1.7 meV per spin above this order, with the structure held.", "Cooled in UppASD, the model ends in a spiral or canted state, 0.13 meV per spin below this order. That gain is 19.7% of the cooled state's energy. In that state the U–U pairs at 7.32 Å that are parallel in this order have a mean cosine of −0.50, and the U–U pairs at 7.32 Å that are opposed in this order have a mean cosine of −0.50. The gain is under twice what the fit misses its own energies by, so it doesn't show which state is really lower.", "In a classical Monte Carlo (UppASD) the cooled state orders at 2.9 K, against 5.3 K in mean field. That state isn't the collinear order that was calculated. The Curie–Weiss temperature is −9.0 K for these classical spins.", "The remaining notes are on the crystal's structure and ground state.", "The spins lie 7.3 Å or more apart and hardly couple, so they would be paramagnetic at all but the lowest temperatures.", "The ground state's band edges weren't searched for again with spin–orbit coupling, so its gap with that may be too wide."]}, "run_times": {"this_property": ["r²SCAN+rVV10 single point, 10 runs (24 atoms, spin-polarised): from 9 s to 24 s (both of those: 18 k-points) on 16 vCPUs, summing to 2.8 min.", "UppASD, classical Heisenberg Monte Carlo temperature scan with the model's ground state (2 spins and 8 couplings per cell, supercells of some thousands of spins): 22 s on 16 vCPUs (Intel Xeon).", "Together these used 50 vCPU-minutes."]}}